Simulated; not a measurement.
{"formula": "YRh2Sb2", "space_group": "P4/nmm", "property": "plasma frequency and Fermi velocity", "method": {"name": "r²SCAN", "program": "The DFT code and BoltzTraP2 26.3.1", "known_error": "In our tests on 28 metals, its plasma frequencies missed the measured ones by 13% in the median and were mostly too high, most of all in the magnets Fe and FeSn, at 1.7 and 2.6 times the measured."}, "notes": ["BoltzTraP2 interpolated the bands from 654 irreducible k-points. The sums over the Fermi surface are at 300 K, without spin–orbit coupling. The plasma frequency is Drude's, unscreened. All electrons are taken to have one mean free path λ, which isn't calculated. Correlations that make electrons heavier are left out.", "These are the figures of the magnetic order that is given, and can change much with that order.", "The remaining notes are on the crystal's structure and ground state.", "The magnetic orders were compared without spin–orbit coupling, which is strong on Rh, and can change which is lowest."], "caution": "The crystal's structure or ground state is in some doubt; see the notes after the results.", "structure": {"origin_choice": 2, "cell": {"a": 4.423, "c": 10.654}, "sites": [["Y", "2c", 0.25, 0.25, 0.2363], ["Rh", "2a", 0.75, 0.25, 0], ["Rh", "2c", 0.25, 0.25, 0.6284], ["Sb", "2b", 0.75, 0.25, 0.5], ["Sb", "2c", 0.25, 0.25, 0.8662]], "relaxed_in": "r²SCAN", "starting_structure": "a calculated one from the Open Quantum Materials Database"}, "values": {"plasma_frequency_eV": 3.9, "rms_fermi_velocity_1e5_m_per_s": 5.22, "resistivity_times_mean_free_path_1e-16_ohm_m2": 17.7, "lowest_plasma_frequency_eV": 3.6, "highest_plasma_frequency_eV": 4.04, "resistivity_times_mean_free_path_along_best_axis_1e-16_ohm_m2": 16.3, "resistivity_times_mean_free_path_along_worst_axis_1e-16_ohm_m2": 21.4, "spin_polarisation_of_current_percent": 9}, "ground_state": {"method": "r²SCAN", "program": "dft", "energy_above_hull_meV_per_atom": 94, "magnetic_order": "ferromagnetic", "kind_of_order_is_decided_in_this_method": false}, "notes_on_the_results": {"notes": ["The plasma frequency is 4.04 eV in the ab plane and 3.60 along c, with a root mean square of 3.90.", "The resistivity times λ is 16.3 × 10⁻¹⁶ Ω m² in the ab plane and 21.4 along c, with a harmonic mean of 17.7.", "The mean plasma frequency is 2.88 eV for the majority spin and 2.62 eV for the minority spin, which add in squares. In these sums the two spins have 0.24 and 0.20 states per eV and atom, with root-mean-square velocities of 5.21 and 5.23 × 10⁵ m/s. With one relaxation time, the current's spin polarisation is 9%, in favour of the majority spin.", "The remaining notes are on the crystal's structure and ground state.", "The magnetic order is undecided, since the lowest states are too close to rank with confidence. DFT often gives a metal weak moments that the real one lacks, so this one's may not be real."]}, "run_times": {"this_property": ["r²SCAN single point with band energies, 7 runs (10 atoms, 512 k-points, spin-polarised): from 21 s (bands at 105 k-points) to 46 s (bands at 654 k-points) on 16 vCPUs, summing to 3.6 min.", "BoltzTraP2, band interpolation and Boltzmann transport, 4 runs (10 atoms, 14 bands): from 6 s (50 irreducible k-points) to 14 s (654 irreducible k-points) on 4 vCPUs (AMD EPYC), summing to 34 s.", "Together these used 60 vCPU-minutes."]}}